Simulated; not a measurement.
{"formula": "CaYRh4", "space_group": "F-43m", "property": "plasma frequency and Fermi velocity", "method": {"name": "r²SCAN", "program": "The DFT code and BoltzTraP2 26.3.1", "known_error": "In our tests on 28 metals, its plasma frequencies missed the measured ones by 13% in the median and were mostly too high, most of all in the magnets Fe and FeSn, at 1.7 and 2.6 times the measured."}, "notes": ["BoltzTraP2 interpolated the bands from 73 irreducible k-points. The sums over the Fermi surface are at 300 K, without spin–orbit coupling. The plasma frequency is Drude's, unscreened. All electrons are taken to have one mean free path λ, which isn't calculated. Correlations that make electrons heavier are left out."], "structure": {"cell": {"a": 7.496}, "sites": [["Ca", "4a", 0, 0, 0], ["Y", "4c", 0.25, 0.25, 0.25], ["Rh", "16e", 0.625, 0.625, 0.625]], "relaxed_in": "r²SCAN", "starting_structure": "a calculated one, made by putting other elements into a structure from the Materials Project or the Crystallography Open Database and relaxing it with the learned potential PET-OMat"}, "values": {"plasma_frequency_eV": 4.54, "rms_fermi_velocity_1e5_m_per_s": 4.66, "resistivity_times_mean_free_path_1e-16_ohm_m2": 11.8}, "ground_state": {"method": "r²SCAN", "program": "dft", "energy_above_hull_meV_per_atom": 0, "magnetic_order": "none"}, "notes_on_the_results": {"notes": ["On their own k-mesh, these sums have 0.64 states per eV and atom at the Fermi level."]}, "run_times": {"this_property": ["r²SCAN single point with band energies, 3 runs (6 atoms, 432 k-points): from 10 s (bands at 35 k-points) to 34 s (bands at 320 k-points) on 4 vCPUs (AMD EPYC), summing to 57 s.", "BoltzTraP2, band interpolation and Boltzmann transport, 2 runs (6 atoms, 4 bands): 6 s (35 irreducible k-points) and 6 s (73 irreducible k-points) on 4 vCPUs (Intel Xeon).", "Together these used 4.6 vCPU-minutes."]}}